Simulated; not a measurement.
{"formula": "ZrCo3Al2", "space_group": "P4/mmm", "property": "electric field gradients and quadrupole couplings", "method": {"name": "r²SCAN", "program": "dft", "known_error": "In our tests on 74 crystals, none a known magnet or with a U, 83 quadrupole couplings lay typically 10% from the measured ones, but small ones can be far off, and in four salts with nearly degenerate d orbitals Fe's Mössbauer splittings were mostly 1.6 to 3 times too large."}, "notes": ["The gradients are for atoms at rest. Vzz is the tensor's principal value of largest size. A coupling is the size of eQVzz/h, for the isotope's tabulated quadrupole moment Q (Stone, IAEA, INDC(NDS)-0833, 2021). A site's number counts its element's sites in the structure's order.", "The gradients are those of the magnetic state, whose order, uneven filling of the orbitals or slight distortion can give a site a gradient or an asymmetry that the structure's symmetry forbids. Where it makes a site's atoms differ, the largest is given. An NQR line leaves out the hyperfine field of that order, which would split it.", "The remaining notes are on the crystal's structure and ground state.", "r²SCAN puts the magnetic metals Cr, Fe and Co too low in energy beside many of their compounds, so one that has been made can seem unstable, most of all where that element is among its competing phases.", "r²SCAN can give a metal moments that are too large, or that the real one lacks, and can choose the wrong order."], "caution": "Some of these results are doubtful; see the notes after them.", "structure": {"cell": {"a": 2.955, "c": 9.05}, "sites": [["Zr", "1a", 0, 0, 0], ["Co", "1d", 0.5, 0.5, 0.5], ["Co", "2h", 0.5, 0.5, 0.1895], ["Al", "2g", 0, 0, 0.3458]], "relaxed_in": "r²SCAN", "starting_structure": "a guess, made by putting other elements into a known structure and scaling its cell"}, "values": {"sites": {"Zr": {"Vzz_1e21_V_per_m2": 7.05, "asymmetry": 0.39, "isotope": "91Zr", "quadrupole_coupling_size_MHz": 30.0, "highest_NQR_line_MHz": 8.74}, "Co1": {"Vzz_1e21_V_per_m2": -4.03, "asymmetry": 0.12, "isotope": "59Co", "quadrupole_coupling_size_MHz": 40.9, "highest_NQR_line_MHz": 8.76}, "Co2": {"Vzz_1e21_V_per_m2": 1.55, "asymmetry": 0.81, "isotope": "59Co", "quadrupole_coupling_size_MHz": 15.7, "highest_NQR_line_MHz": 3.14}, "Al": {"Vzz_1e21_V_per_m2": -0.54, "asymmetry": 0.22, "Vzz_axis": "along c (towards a neighbouring Al)", "isotope": "27Al", "quadrupole_coupling_size_MHz": 1.9, "highest_NQR_line_MHz": 0.565}}}, "ground_state": {"method": "r²SCAN", "program": "dft", "energy_above_hull_meV_per_atom": 139, "magnetic_order": "antiferromagnetic"}, "notes_on_the_results": {"notes": ["By Löwdin's projections, Al's p orbital along the axis of Vzz holds 0.88 electrons, and the two across it 0.81 each on average. These counts move charge from anions to cations, so they compare only between sites with like neighbours, and to about 0.03 electron. In our tests an imbalance of under 0.2 electron followed the gradient poorly.", "At Zr, Co1 and Co2, a coarser mesh of k-points may change the gradient by up to a quarter, or by 0.04 × 10²¹ V/m² where it is small.", "Where the asymmetry is near 1, Vzz's sign and axis say little.", "The remaining notes are on the crystal's structure and ground state.", "In its magnetic order, a distortion strains the crystal by up to 1.8%, which is averaged out in the structure that is given."]}, "run_times": {"this_property": ["r²SCAN single point with electric field gradients, 2 runs (12 atoms, spin-polarised): 58 s (528 k-points) and 92 s (1,200 k-points) on 16 vCPUs (AMD EPYC).", "r²SCAN single point (12 atoms, 576 k-points, spin-polarised): 51 s on 16 vCPUs (AMD EPYC).", "Together these used 54 vCPU-minutes."]}}